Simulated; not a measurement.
{"material": "amorphous Bi₆₃Pb₃₇ oxide", "nominal_atomic_percent": {"Bi": 27.21, "O": 56.8, "Pb": 15.98}, "how_its_cells_were_made": "The learned potential PET-MAD-S 1.6 cooled 6 melts of about 100 atoms (starting temperature 3700 to 4500 K) at 81 to 98 K/ps, with its pressure corrected to DFT's, to 45% of their starting temperature, and then to 300 K in a few ps. VASP, in r²SCAN+rVV10 without spin, then relaxed each glass's atoms and volume at 0 K. Springs kept the hot anions from pairing. So fast a quench leaves more disorder than a real glass has, and the composition may really crystallise or unmix.", "cell": "Number 5 of 6. One cell's values scatter about the glass's.", "atoms_in_the_cell": {"Bi": 26, "O": 55, "Pb": 16}, "structure": {"method": "A learned potential's quench, last relaxed in r²SCAN+rVV10 by our DFT code.", "cubic_cell_side_angstrom": 12.302, "positions_angstrom": {"Bi": [[2.23, 2.55, 1.15], [7.93, 2.05, 1.78], [4.67, 12.03, 2.33], [12.06, 8.07, 0.27], [7.83, 8.83, 6.44], [8.64, 4.55, 11.22], [8.53, 6.42, 2.19], [8.33, 0.19, 4.92], [5.09, 2.98, 4.14], [4.89, 1.59, 10.18], [7.63, 2.12, 8.01], [0.87, 11.48, 1.73], [11.38, 7.69, 4.09], [5.49, 6.65, 4.63], [11.46, 1.3, 7.37], [4.97, 9.12, 8.51], [12.03, 5.71, 9.82], [11.63, 11.03, 4.71], [11.43, 4.86, 1.11], [3.5, 8.52, 1.74], [0.11, 4.69, 6.58], [6.93, 11.69, 11.64], [1.95, 11.87, 8.24], [2.08, 0.95, 4.56], [11.14, 1.73, 11.71], [6.65, 9.63, 3.2]], "O": [[5.51, 4.92, 3.27], [9.91, 5.59, 9.66], [0.33, 6.06, 12.16], [9.46, 10.83, 4.03], [9.57, 6.0, 0.23], [0.06, 5.81, 4.79], [12.15, 6.95, 2.25], [7.54, 6.43, 4.8], [4.25, 7.11, 8.75], [3.87, 0.63, 8.67], [1.29, 1.66, 7.78], [4.22, 7.02, 0.21], [1.75, 3.76, 5.42], [2.32, 11.77, 6.17], [3.27, 3.12, 3.08], [7.77, 4.04, 7.13], [11.94, 11.66, 7.84], [7.05, 5.72, 10.7], [8.03, 6.99, 7.73], [8.74, 8.5, 1.99], [1.93, 4.87, 7.9], [11.76, 7.77, 10.27], [3.08, 10.59, 1.33], [4.05, 9.16, 10.7], [11.9, 1.16, 5.36], [10.25, 2.27, 1.17], [0.33, 8.84, 5.37], [5.47, 9.24, 1.33], [6.55, 0.36, 9.78], [4.62, 10.28, 3.67], [5.82, 2.12, 2.37], [0.72, 3.48, 2.3], [4.91, 12.09, 11.96], [4.26, 0.68, 4.46], [4.61, 5.42, 6.08], [5.73, 8.35, 6.41], [2.35, 0.75, 2.18], [7.04, 11.44, 2.18], [11.65, 9.7, 2.87], [11.61, 3.73, 11.52], [9.45, 12.28, 6.69], [7.71, 4.02, 1.08], [1.5, 11.24, 3.8], [6.96, 10.98, 5.17], [7.56, 1.3, 12.19], [6.66, 6.64, 1.4], [1.78, 8.63, 0.15], [5.87, 2.92, 8.81], [6.74, 1.29, 6.32], [7.51, 10.04, 8.08], [11.97, 6.52, 7.66], [10.11, 9.05, 7.85], [11.63, 0.22, 2.89], [3.18, 9.75, 7.66], [0.67, 1.21, 0.23]], "Pb": [[11.17, 2.29, 3.4], [2.02, 5.05, 3.64], [2.73, 9.66, 5.28], [5.2, 11.91, 6.37], [6.22, 7.95, 11.91], [9.02, 5.57, 6.29], [3.05, 3.07, 7.2], [5.49, 4.74, 1.04], [2.96, 6.68, 7.0], [6.18, 5.43, 8.43], [3.01, 10.91, 11.39], [2.83, 7.24, 10.79], [9.15, 7.75, 9.61], [9.42, 11.06, 8.6], [12.3, 8.76, 7.85], [9.73, 10.5, 1.86]]}}, "density": {"method": "The volume that VASP's r²SCAN+rVV10 gave after the learned potential's quench.", "known_error": "It was 4% from the measured density (root mean square) in 45 oxide glasses and dense films.", "g_per_cm3": 8.59}, "thermal_conductivity": {"method": "Calculated by the harmonic theory of Allen and Feldman, in r²SCAN+rVV10 without spin, by our plane-wave PAW DFT code. That relaxed the cell's atoms again at its volume, to 0.003 eV/Å, and found its force constants by perturbation theory, at 500 eV and Γ. They were interpolated to 4×4×4 wavevectors, with the long-ranged forces of the Born charges. A mode's diffusivity sums its couplings to the others by the heat flux, and we gave that sum's delta function a Gaussian's standard deviation of 0.65 meV, which is four spacings of the lower half of the modes. The modes have Bose–Einstein statistics, and the structure is frozen at every temperature. Anharmonicity, the long free paths of sound waves, any electrons' heat and a film's interfaces are left out.", "known_error": "It usually reads low, and it failed its check on films. For about 55 bulk oxide glasses at room temperature, it gave a median 0.8 of the measured value, and 0.65 to 1.1 for eight in ten. About a quarter of those were measured as diffusivities, which we multiplied by our own heat capacities. For 19 oxide and nitride films the median was 0.8 too, but that range was 0.5 to 1.6, and it predicted the changes between one laboratory's films no better than assuming none. In–Zn and In–Ga–Zn oxides read 0.45 to 0.75, and no oxide of Hf or Zr could be checked. Other temperatures are nearly unchecked, and the cold values can be much lower still, as Si₃N₄'s was at 100 K.", "at_300_k_w_per_m_k": 0.42, "along_x_y_and_z_at_300_k_w_per_m_k": [0.442, 0.42, 0.399], "by_temperature_w_per_m_k": {"100 K": 0.247, "150 K": 0.317, "200 K": 0.366, "250 K": 0.398, "300 K": 0.42, "400 K": 0.446, "500 K": 0.46, "600 K": 0.467}}, "dielectric_response": {"method": "Perturbation theory in r²SCAN+rVV10 by our DFT code, on a shifted 2×2×2 mesh, with the ions' part from the harmonic modes at Γ. One soft mode can dominate that part in a cell.", "known_error": "These weren't themselves checked against measurements. In 356 oxide cells both constants were a median 2% above those of a method in VASP, whose static constant erred by about 25% against measured oxides. That one was 1.6 to 1.8 times too high for five of nine films with much La or Zr, and only 0.4 to 0.6 of the four highest measured constants, those of Nb₂O₅, SrTa₂O₆, LaLuO₃ and a bismuth borate.", "electronic_dielectric_constant": 5.41, "static_dielectric_constant": 26.9, "mean_born_charges_e": {"Bi": 3.73, "O": -2.61, "Pb": 2.92}}, "run_times": ["r²SCAN+rVV10 relaxation, perturbation theory with a field and Allen–Feldman sums in our DFT code (97 atoms): 1,131 s on 16 vCPUs (AMD EPYC)."]}